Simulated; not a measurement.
{"title": "A matched pair for the selective deposition of Ru: RuO₄, with EtI as the inhibitor, on Ru(0001) and on SiO₂", "precursor": "RuO₄ [ruthenium tetroxide]", "inhibitor": "EtI [iodoethane]", "series": ["Selective deposition: RuO₄ [ruthenium tetroxide], after each inhibitor, on two surfaces. The first is bare Ru(0001), and the second is amorphous SiO₂ with 4.1 OH per nm²"], "method": "Plane-wave PAW DFT, on periodic slabs. Learned potentials quenched any glass and proposed the poses and paths, and r²SCAN+rVV10 refined the lowest, so it gives the structures, bond lengths and charges. The other functionals' energies are single points on those structures, with hybrids only where the slab has a gap. A lower pose or path may exist, and only a few sorts of first reaction were searched. On a layer those were up to three sorts at what is left of the surface, and one attack on the inhibitor.", "known_errors": "Such calculations failed our test of whether they predict a measured selectivity. A kinetic rule, which we fixed beforehand, turned their energies into a call of growth on one surface, on the other, or with no selectivity. It was right for 22 of 50 published cases (44%), where always saying “no selectivity” is right for 25. Of the 25 selective cases it got 6 and had 3 backwards, and it called 9 of the other 25 selective. Where all the functionals agreed it was right for 19 of 38. On 24 further cases it got 11, as does that same guess. This tests the slabs, the energies and that rule together, and says nothing of any one energy's accuracy. The simpler comparisons of rates that are given here weren't tested themselves, and neither they nor the methods' agreement should be read as a forecast of whether or where a film grows. Each surface is one small, ideal patch, which is taken to stay as it is. A rate is that of the most reactive site that was found, however scarce, so a face with few such sites can seem as reactive as one with many. Steps, grain boundaries, dirt, later reactions, the precursor's decomposition in the gas and the growth of nuclei are left out, so a ratio of first steps' rates isn't a film's selectivity. This method's transition states missed our check against measurements: r²SCAN+rVV10 put 18 of 19, mostly of small molecules on silicon and metals, lower against the gas than experiments do, and was off by 0.38 eV on average (76% of their mean size, or 3.7 decades in a rate at 250 °C), and rev-vdW-DF2 by 0.30 eV (59%). A second check judged r²SCAN+rVV10's mean errors by pass marks that we fixed beforehand. Its measurements are mostly of small molecules, and its desorptions mostly of weakly bound ones, near 200 K. The 55 free-energy barriers to desorption from metals were 22% off, mostly too high, which passes, but is no better than guessing one value for all (rev-vdW-DF2 was 30% off, mostly too low, and misses). Without Au and Ag r²SCAN+rVV10's error is 32%, which would miss. The 31 on bare oxides and graphite were 18% off, which passes (rev-vdW-DF2 was 29% off, and misses). The 20 prefactors of desorption were 1.5 decades off, mostly too high, which only just passes, but is no better than guessing one value for all. The 16 free-energy barriers to a first reaction on metals were 26% off, mostly too low, which misses (rev-vdW-DF2 was 26% off, mostly too low, and misses). The 14 free-energy barriers to a layer's decomposition on metals were 51% off, mostly too high, which misses, and is no better than guessing one value for all (rev-vdW-DF2 was 50% off, and misses). The worst was four times too high, in a perfect layer that left its fragments no free site, and 3 more layers gave no value. The 10 chances that a precursor reacts at a collision were 4.2 decades off, too high in 8, which misses, and is no better than guessing one value for all (rev-vdW-DF2 was 4.0 decades off, too high in 8, and misses). About half of those references are our estimates from the dose that saturates a face, whereas the calculation is for its best site. The 12 chances that H₂ or CH₄ reacts at a collision with a metal were 1.6 decades off, too high in 12, which passes (rev-vdW-DF2 was 1.0 decades off, too high in 10, and passes). The 43 full layers' densities were 27% off, which misses. On metals the outcome was right for 42 of 43 molecules that react on heating, and 18 of 27 that leave whole, which misses. Another 5 of its slowest cases hadn't ended. No rate was checked for a precursor of Mo, Ru or Hf, on a native oxide, or for any precursor on a layer. The SiO₂ slab isn't in its lowest form. The values here count from the slab as it was prepared, unless they say otherwise.", "definitions": "Energies are electronic ones, in eV, with no zero-point term. A binding energy, a top and a reaction energy count from the surface and the molecule apart, and are negative where they lie lower. A reaction's top is its highest saddle, or what stands in for one, and its products may lie higher still. Its barrier is that top above the whole molecule's bound state, as it's given. No barrier was searched between that state and the gas or a path's start, so the desorption barrier is taken as the binding's size. A reaction's values are those of the site where its path was followed, and its product may lie lower at another. A table of the fastest reaction's rates takes each method's own fastest at each temperature. But on a layer each reaction's way in from the gas was followed too, and gives the top where it's the harder step. A star marks what is bound to the surface, and ·H a molecule or ligand that has taken up a hydrogen.", "rates": {"about": "Rates are by transition-state theory, from each named method's energies on r²SCAN+rVV10's structures, with a value for each temperature. The spread is the range of the methods' logarithms. rev-vdW-DF2 and optB88-vdW are close kin, so their agreement shows little. Gases are ideal, with their translation, rigid rotation, symmetry number and spin. Calculated vibrations are r²SCAN+rVV10's harmonic ones, of the whole molecule and of the surface's light atoms that it engages. A small imaginary one counts as real, and any under 50 cm⁻¹ is raised to that. Vibrations from the clean face are r²SCAN+rVV10's harmonic ones for the same sort of state without the inhibitor, so they leave out any entropy that crowding takes. Estimated vibrations come from a rule of ours, which turns a gas's rigid motions into soft vibrations and is fitted to calculated ones, so their prefactors are only typical ones. On 919 calculated states, most of them outside that fit, it misses the free energy's thermal part by 12% on average (about 13-fold in a rate at 280 °C), and by far more with bulky ligands, so it's shifted to match a like calculated state where there is one. Every site is taken to cover 0.2 nm², to match the calculated one, to ignore its neighbours and to trap each molecule that strikes it while it's empty. Desorption follows from that by detailed balance. “At once” marks a constant over kT/h, about 10¹³ s⁻¹, where this theory fails and no spread is given. A reaction's rate is how fast an unreacted site is converted for good, if that were its only reaction. A product can fall back until its by-product leaves, or until a further step uses it up, which is assumed to take a second. Only the time that a site spends unreacted is counted, so a rate can exceed that step's. A reaction with no barrier, whose product lies below the bound molecule, is taken straight from the gas, with no wait as that molecule, so its rate is an upper limit. An H atom that splits off an arriving molecule on a metal is assumed not to return. The rate includes the wait for a molecule, so it can't exceed the collisions, and methods that all reach that limit may still differ on the barrier. Tunnelling, other conformers and a weakly bound molecule's free gliding are left out, so the spread isn't the whole error. These are single steps on an ideal face, and not rates of growth.", "celsius": [150, 250, 350], "pressures_Pa": {"precursor": 10, "inhibitor": 100}}, "surfaces": {"Ru(0001)": {"is": "bare Ru(0001)", "work_function_eV": {"r²SCAN+rVV10": 5.15}}, "SiO₂": {"is": "amorphous SiO₂ with 4.1 OH per nm²", "note": "This is one patch of 1.5 nm² of one glass, whose sites differ from each other and from other patches'. It has strained small rings, and hollows about 5 Å deep.", "slab's_band_edges_from_the_vacuum_eV": {"r²SCAN+rVV10": {"highest_filled": -8.15, "lowest_empty": -1.93}, "HSE06-D3(BJ)": {"highest_filled": -9.09, "lowest_empty": -1.75}}}}, "precursor_on_the_clean_surfaces": {"Ru(0001)": {"cell": "1.01 nm², 64 atoms before the gas, 3×3 k-points and 540 eV", "doubts": ["Some of these results are doubtful; see the notes after them."], "whole_molecule": {"held_by": "9 bonds between its O and the face's Ru and 1 bond between its Ru and the face's Ru", "shortest_distances_Å": {"its O to the face's Ru": 2.13, "its Ru to the face's Ru": 2.78}, "its_most_stretched_bond": "Ru–O, by 17%", "bader_charge_of_the_bound_molecule_e": -1.9, "binding_energy_eV": {"r²SCAN+rVV10": -4.76, "rev-vdW-DF2": -4.09, "optB88-vdW": -4.15, "spread": "0.67 eV (14%)"}, "vibrations": "calculated", "desorption": {"log10_prefactor_per_second_at_250_C": 16.8, "log10_rate_constant_per_second": {"r²SCAN+rVV10": [-39.2, -28.5, -21.2], "rev-vdW-DF2": [-31.1, -21.9, -15.7], "optB88-vdW": [-31.9, -22.5, -16.2], "spread": [8.1, 6.6, 5.5]}}}, "fastest_reaction_by_r²SCAN+rVV10_at_250_C": {"equation": "RuO₄ → RuO₃* + O*", "doubts": ["Some of these results are doubtful; see the notes after them."], "sort": "scission of its Ru–O bond", "lengths_at_its_top_Å": {"Ru–O, parting": 2.31}, "bader_charge_of_the_gas's_atoms_at_its_end_e": -2.4, "reaction_energy_eV": {"r²SCAN+rVV10": -5.64, "rev-vdW-DF2": -4.83, "optB88-vdW": -4.86, "spread": "0.81 eV (14%)"}, "vibrations": "calculated", "notes_on_the_results": {"doubts": ["One of its bonds parts where no saddle was located, so its saddle is that of another stage.", "Its reaction energy is that of a lower form of the product, to which no way was calculated."]}}, "notes_on_the_results": {"doubts": ["The search for poses also met a reacted state (RuO₄ → RuO₂* + O* + O*) at about -6.7 eV in r²SCAN+rVV10, below the bound molecule and every product on the surface that is given. No path to it is given, so the molecule may be held more firmly than these values and rates suggest.", "One of its paths starts from a minimum at about -5.3 eV in r²SCAN+rVV10, which lies below the bound molecule but wasn't counted as whole. A molecule that settles there is held more firmly, and may face higher barriers, than is given."]}}, "SiO₂": {"cell": "1.45 nm², 101 atoms before the gas, 1×1 k-points and 540 eV", "whole_molecule": {"held_by": "no bond or hydrogen bond, going by distances", "shortest_distances_Å": {"its Ru to the face's O": 3.24}, "bader_charge_of_the_bound_molecule_e": -0.02, "binding_energy_eV": {"r²SCAN+rVV10": -0.64, "rev-vdW-DF2": -0.49, "optB88-vdW": -0.7, "HSE06-D3(BJ)": -0.7, "ωB97M-V": -0.62, "spread": "0.21 eV (33%)"}, "vibrations": "calculated", "desorption": {"log10_prefactor_per_second_at_250_C": 15.2, "log10_rate_constant_per_second": {"r²SCAN+rVV10": [8.9, 10.1, 10.9], "rev-vdW-DF2": [10.6, 11.5, 12.1], "optB88-vdW": [8.2, 9.5, 10.4], "HSE06-D3(BJ)": [8.2, 9.6, 10.5], "ωB97M-V": [9.1, 10.3, 11.1], "spread": [2.4, 2.0, 1.7]}}}, "fastest_reaction_by_r²SCAN+rVV10_at_250_C": {"equation": "O–H* + RuO₄ → O–RuO₃(OH)*", "doubts": ["Some of these results are doubtful; see the notes after them."], "sort": "addition of the face's O–H to its oxo ligand", "lengths_at_its_top_Å": {"O–H, parting": 1.39, "H–O, forming": 1.07, "Ru–O, forming": 2.22}, "bader_charge_of_the_gas's_atoms_at_its_end_e": -0.1, "reaction_energy_eV": {"r²SCAN+rVV10": 0.51, "rev-vdW-DF2": 0.62, "optB88-vdW": 0.41, "HSE06-D3(BJ)": 0.64, "ωB97M-V": 0.67, "spread": "0.26 eV (51%)"}, "vibrations": "calculated", "log10_prefactor_per_second_at_250_C": 11.0, "notes_on_the_results": {"doubts": ["By r²SCAN+rVV10 at 250 °C its product mostly falls back, so its rate rests on the assumed further step, and would be higher if that is quicker."]}}}}, "inhibitor_on_the_clean_surfaces": {"Ru(0001)": {"cell": "1.01 nm², 64 atoms before the gas, 3×3 k-points and 510 eV", "whole_molecule": {"held_by": "3 bonds between its I and the face's Ru", "shortest_distances_Å": {"its I to the face's Ru": 2.68}, "its_most_stretched_bond": "C–I, by 4%", "bader_charge_of_the_bound_molecule_e": 0.11, "binding_energy_eV": {"r²SCAN+rVV10": -1.62, "rev-vdW-DF2": -1.41, "optB88-vdW": -1.37, "spread": "0.25 eV (15%)"}, "vibrations": "calculated", "desorption": {"log10_prefactor_per_second_at_250_C": 16.3, "log10_rate_constant_per_second": {"r²SCAN+rVV10": [-2.1, 1.5, 3.8], "rev-vdW-DF2": [0.5, 3.5, 5.5], "optB88-vdW": [0.9, 3.9, 5.9], "spread": [3.0, 2.4, 2.1]}}}, "fastest_reaction_by_r²SCAN+rVV10_at_250_C": {"equation": "EtI → C₂H₄* + I* + H*, in which further bonds part too", "doubts": ["Some of these results are doubtful; see the notes after them."], "sort": "scission of one of its C–H bonds", "lengths_at_its_top_Å": {"C–H, parting": 1.17}, "bader_charge_of_the_gas's_atoms_at_its_end_e": -0.84, "reaction_energy_eV": {"r²SCAN+rVV10": -3.89, "rev-vdW-DF2": -3.39, "optB88-vdW": -3.15, "spread": "0.74 eV (19%)"}, "vibrations": "calculated", "log10_prefactor_per_second_at_250_C": 13.6, "notes_on_the_results": {"doubts": ["Another proposed path, which might be lower, came to nothing in DFT.", "Bonds other than its own changed too, and the energies include that.", "Its reaction energy is that of a lower form of the product, to which no way was calculated."]}}, "other_reactions": [{"equation": "EtI → I* + C₂H₅*", "r²SCAN+rVV10": {"reaction_energy_eV": -3.34}}]}, "SiO₂": {"cell": "1.45 nm², 101 atoms before the gas, 1×1 k-points and 540 eV", "whole_molecule": {"held_by": "1 hydrogen bond between its I and the face's H", "shortest_distances_Å": {"its I to the face's H": 2.71}, "bader_charge_of_the_bound_molecule_e": 0.06, "binding_energy_eV": {"r²SCAN+rVV10": -0.75, "rev-vdW-DF2": -0.73, "optB88-vdW": -0.93, "HSE06-D3(BJ)": -0.88, "ωB97M-V": -0.76, "spread": "0.20 eV (27%)"}, "vibrations": "calculated", "desorption": {"log10_prefactor_per_second_at_250_C": 16.2, "log10_rate_constant_per_second": {"r²SCAN+rVV10": [8.6, 10.1, 11.1], "rev-vdW-DF2": [8.9, 10.3, 11.3], "optB88-vdW": [6.5, 8.4, 9.6], "HSE06-D3(BJ)": [7.0, 8.8, 10.0], "ωB97M-V": [8.5, 10.0, 11.0], "spread": [2.4, 1.9, 1.7]}}}, "fastest_reaction_by_r²SCAN+rVV10_at_250_C": {"equation": "O–H* + EtI → O–C₂H₅* + HI", "sort": "exchange of its I with the face's O–H", "lengths_at_its_top_Å": {"O–H, parting": 0.99, "C–I, parting": 3.26, "H–I, forming": 2.37, "C–O, forming": 2.37}, "reaction_energy_with_the_by_product_in_the_gas_eV": {"r²SCAN+rVV10": 0.35, "rev-vdW-DF2": 0.32, "optB88-vdW": 0.27, "HSE06-D3(BJ)": 0.33, "spread": "0.08 eV (23%)"}, "desorption_barrier_of_the_by_product_eV": {"r²SCAN+rVV10": 0.52, "rev-vdW-DF2": 0.5, "optB88-vdW": 0.58, "HSE06-D3(BJ)": 0.61, "spread": "0.11 eV (21%)"}, "vibrations": "calculated", "log10_prefactor_per_second_at_250_C": 12.9}}}, "inhibitor_layers": {"Ru(0001)": {"form": "a layer of C₂H₄ and I from EtI, held by C–Ru bonds (EtI → C₂H₄* + I* + ½ H₂)", "doubts": ["Some of these results are doubtful; see the notes after them."], "molecules_in_the_cell": 4, "molecules_per_nm2": 2.5, "height_Å": 2.7, "bonds_to_the_face_of_its_largest_fragment": {"C–Ru": {"for_each_molecule": 4.0, "mean_Å": 2.29}}, "share_of_the_face_hidden_from_above": 0.78, "widest_opening_from_above_Å": 2.9, "widest_opening_with_one_missing_Å": 5.2, "energy_of_adding_the_first_eV": {"r²SCAN+rVV10": -3.25, "rev-vdW-DF2": -2.88, "optB88-vdW": -2.7, "spread": "0.55 eV (17%)"}, "notes_on_the_results": {"doubts": ["A lone molecule's first product reacted further as DFT relaxed it, and the layer is of what it became. In a crowded layer that might not happen."]}}, "SiO₂": {"no_layer": "No layer was built, since by r²SCAN+rVV10 the whole molecule leaves within a second even at 100 °C, and no reaction that was found would leave a lasting product within an hour at 1 kPa and up to 400 °C."}}, "precursor_on_a_full_layer": {"Ru(0001)": {"cell": "1.57 nm², with 128 atoms in the slab and its layer, 2×2 k-points and a cutoff of 540 eV", "doubts": ["Some of these results are doubtful; see the notes after them."], "not_searched": ["No further reaction was searched, since in the learned potential the precursor reacts freely with the face itself."], "whole_molecule": {"held_by": "bonding of its O to the face's Ru", "shortest_distances_Å": {"its O to the face's Ru": 1.94}, "height_of_its_Ru_above_the_undisturbed_layer's_highest_heavy_atom_Å": 0.6, "bader_charge_of_the_bound_molecule_e": -1.43, "binding_energy_eV": {"r²SCAN+rVV10": -3.36, "rev-vdW-DF2": -2.93, "optB88-vdW": -3.17, "spread": "0.43 eV (13%)"}, "vibrations": "estimated", "desorption": {"log10_prefactor_per_second_at_250_C": 17.7, "log10_rate_constant_per_second": {"r²SCAN+rVV10": [-22.1, -14.4, -9.3], "rev-vdW-DF2": [-17.1, -10.4, -5.9], "optB88-vdW": [-19.9, -12.7, -7.8], "spread": [5.0, 4.0, 3.4]}}}, "notes_on_the_results": {"doubts": ["The search moved inhibitors by up to 1.8 Å across the face, and the energies include that. No barrier to those moves was calculated, so the layer may block more than this shows."]}}}, "precursor_on_a_layer_with_one_molecule_missing": {"Ru(0001)": {"cell": "1.57 nm², with 121 atoms in the slab and its layer, 2×2 k-points and a cutoff of 540 eV", "not_searched": ["No further reaction was searched, since in the learned potential the precursor reacts freely with the face itself."], "whole_molecule": {"held_by": "bonding of its O to the face's Ru and bonding of its Ru to the face's Ru", "shortest_distances_Å": {"its O to the face's Ru": 1.94}, "height_of_its_Ru_above_the_undisturbed_layer's_highest_heavy_atom_Å": 0.5, "bader_charge_of_the_bound_molecule_e": -1.44, "binding_energy_eV": {"r²SCAN+rVV10": -4.65, "rev-vdW-DF2": -4.07, "optB88-vdW": -4.21, "spread": "0.58 eV (12%)"}, "vibrations": "estimated", "desorption": {"log10_prefactor_per_second_at_250_C": 17.7, "log10_rate_constant_per_second": {"r²SCAN+rVV10": [-37.5, -26.9, -19.8], "rev-vdW-DF2": [-30.6, -21.3, -15.1], "optB88-vdW": [-32.2, -22.6, -16.2], "spread": [6.9, 5.6, 4.7]}}}, "fastest_reaction_by_r²SCAN+rVV10_at_250_C": {"equation": "RuO₄ → its products* (Ru–O parted)", "doubts": ["Some of these results are doubtful; see the notes after them."], "sort": "the reaction of a pose as DFT relaxed it", "reaction_energy_eV": {"r²SCAN+rVV10": -5.55, "rev-vdW-DF2": -4.91, "optB88-vdW": -4.96, "spread": "0.64 eV (12%)"}, "vibrations": "estimated", "notes_on_the_results": {"doubts": ["No barrier was found on the path to its product, so its rate is an upper limit.", "That nothing hinders its way from the gas is the learned potential's finding alone."]}}, "other_reactions": [{"equation": "RuO₄ → RuO₃* + O*", "r²SCAN+rVV10": {"reaction_energy_eV": -5.53}}]}}, "comparison": {"about": "These are calculated steps on ideal slabs, and no forecast of whether or where a film grows, even where the methods agree. A rule that we built on such steps called 22 of 50 published cases of selective deposition rightly (44%), where always saying “no selectivity” gets 25. What follows comes from the same states as the rates above. The precursor's uptake is how often an empty site gains it for at least a second. Where the bound molecule stays that long, every collision is assumed to count, less any that a calculated saddle before that state turns back. Otherwise it's the collisions times the chance of its likeliest reaction that leaves its central atom there. It has a range where a product can fall back or carry that atom off, or where the whole molecule, if it ignored its neighbours, would fill most sites but leaves within a second, as the further step that uses that state up takes a second or no time. Where r²SCAN+rVV10 has a by-product leave within that second, its calculated exit is the further step, and gives no range. By our own criterion the inhibitor stays where a lone molecule takes the layer's form within 100 s at 100 Pa, and then can't return to the gas within a second. A form that loses an H to a metal, or an acidic one to a bare metallic nitride's N or a metal's adsorbed O (whose hop to the metal is assumed), stays instead unless it's over 0.2 eV uphill in free energy, with that H adsorbed or gone as H₂ at 0.1 Pa, and always where we lack the H's energy. The layer is then taken to be complete, unless heat removes one of its molecules, or takes one over the top of a scission on a metal (other than a β hydrogen's), within a second, which may only thin it, and the precursor then has no rate. Nor has it where a form that wouldn't last crosses such a top, or loses one of two fragments other than H, sooner than it returns to the gas. Otherwise, where no form stays the surface is taken to be clean, though a few molecules may still break there, and where only another form does, whose layer wasn't calculated, the precursor has no rate. A layer is full by our own cut-off on what a further molecule gains, and a missing molecule's site is as it was before the inhibitor came. Further bonds, cross-links and reactions of a molecule's leftover ligands are left out, and only a few sorts of loss were searched. A form that has given off a by-product is assumed not to return, though on a hydroxylated oxide it might, by taking a neighbouring OH's proton.", "the_inhibitor's_fate": {"Ru(0001)": {"note": "These leave out its decomposition, which has no calculated rate.", "r²SCAN+rVV10": ["stays as fragments unless it decomposes", "stays as fragments unless it decomposes", "stays as fragments unless it decomposes"], "rev-vdW-DF2": ["stays as fragments unless it decomposes", "stays as fragments unless it decomposes", "stays as fragments unless it decomposes"], "optB88-vdW": ["stays as fragments unless it decomposes", "stays as fragments unless it decomposes", "stays as fragments unless it decomposes"]}, "SiO₂": {"r²SCAN+rVV10": ["reacts too slowly to stay", "reacts too slowly to stay", "reacts too slowly to stay"], "rev-vdW-DF2": ["reacts too slowly to stay", "reacts too slowly to stay", "reacts too slowly to stay"], "optB88-vdW": ["reacts too slowly to stay", "reacts too slowly to stay", "reacts too slowly to stay"], "HSE06-D3(BJ)": ["reacts too slowly to stay", "reacts too slowly to stay", "reacts too slowly to stay"]}}, "log10_of_the_precursor's_uptake_on_Ru(0001)_over_that_on_SiO₂": {"without the inhibitor": {"r²SCAN+rVV10": ["11.3 to 23.4", "10.0 to 22.0", "9.1 to 21.1"], "rev-vdW-DF2": ["12.2 to 24.7", "10.7 to 23.1", "9.6 to 21.9"], "optB88-vdW": ["10.1 to 22.2", "9.0 to 21.1", "8.2 to 20.3"], "spread": [2.5, 2.0, 1.6]}}, "at_250_C": {"the inhibitor": "By r²SCAN+rVV10, on Ru(0001) the inhibitor stays as fragments unless it decomposes, and on SiO₂ it reacts too slowly to stay. On Ru(0001) the layer is of what a lone molecule went on to become (EtI → C₂H₄* + I* + ½ H₂) after scission of one of its C–H bonds, which might not happen in a crowd. On Ru(0001) one more molecule would still lower the free energy, by about 0.3 eV, so a real layer may be denser, and may block better. On Ru(0001) no rate is given for the layer's loss by heat or H₂. The film's own surface is like Ru(0001), so in this model further doses of the inhibitor would fare on the film as they do there.", "without the inhibitor": "By r²SCAN+rVV10, on Ru(0001) the precursor binds by 4.8 eV and stays, and is assumed to be taken up at every collision, which is an upper limit, as any barrier on its way in is left out. On SiO₂ the precursor is taken up by reacting (O–H* + RuO₄ → O–RuO₃(OH)*), at under 10^-10 s⁻¹, or at about 10^-6 s⁻¹ if that product, which can fall back, is used up at once. Its calculated uptake is at least tenfold faster on Ru(0001) by all 3 methods."}}, "run_times": {"about": "Measured hours of all the calculations that this pair draws on, most of which other records share. A card is a GPU.", "programs": ["dft", "dft", "PET-MAD-S 1.6.0", "simple-dftd3 1.7"], "r²SCAN+rVV10": {"core_hours": 781.44}, "rev-vdW-DF2": {"core_hours": 96.32}, "optB88-vdW": {"core_hours": 127.67}, "HSE06-D3(BJ)": {"core_hours": 4.23, "card_hours": 0.03}, "ωB97M-V": {"core_hours": 2.15, "card_hours": 0.06}, "searches, and other runs": {"core_hours": 214.84, "card_hours": 0.13}}}